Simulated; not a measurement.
{"formula": "Ba3Mo2O8", "space_group": "C2", "property": "effective masses", "method": {"name": "r²SCAN+U without spin–orbit coupling or phonons, as the bare bands' conductivity masses, averaged over each edge's carriers at 300 K", "program": "The DFT code and BoltzTraP2 26.3.1"}, "notes": ["A carrier's mass is the harmonic mean over directions.", "The distance to the next band is the least at one k-point, among the states within 0.1 eV of the edge.", "The moments are held in their order, which a real crystal may have lost at 300 K. Another order, even of nearly the same energy, can halve or double a heavy mass.", "Values are capped at 50 mₑ. A heavier mass is only rough, and the interpolation's noise can make it far too light.", "These masses can depend strongly on the U, and with the same U two codes differed by a quarter in one of our tests. Real carriers in such a crystal may hop as small polarons, which are left out.", "The remaining notes are on the crystal's structure and ground state.", "The gap in r²SCAN+U may be too narrow, but a U on Mo or W can also open a gap in a crystal that is really a metal.", "r²SCAN+U can choose the wrong magnetic order, or give one to a crystal that really has none.", "A U can give moments to a compound with one d electron that really has none, as it does the metal SrVO₃, and VO₂, whose ions really pair.", "With a U, an order of the d orbitals can distort a crystal far more than it really does."], "caution": "Some of these results are doubtful; see the notes after them.", "values": {"electron_mass_mₑ": 6.7, "electron_masses_by_direction_mₑ": {"along b": 4.1, "at 21° from c": 5.8, "at 21° from the normal to the bc plane": 39}, "electron_density_of_states_mass_mₑ": 5.3, "effective_density_of_conduction_states_at_300_K_per_cm3": 3e+20, "distance_to_the_next_conduction_band_of_its_spin_eV": 0.0, "hole_mass_mₑ": 22, "hole_masses_by_direction_mₑ": {"at 10° from the normal to the bc plane": 14, "along b": 22, "at 10° from c": "over 50"}, "hole_density_of_states_mass_mₑ": 17, "effective_density_of_valence_states_at_300_K_per_cm3": 1.8e+21, "distance_to_the_next_valence_band_of_its_spin_eV": 0.0}, "structure": {"cell": {"a": 10.433, "b": 5.952, "c": 7.898, "beta": 116.34}, "sites": [["Ba", "2a", 0, 0, 0], ["Ba", "4c", 0.2041, 0.9668, 0.6057], ["Mo", "4c", 0.0984, 0.4679, 0.7875], ["O", "4c", 0.0129, 0.7207, 0.298], ["O", "4c", 0.0341, 0.2411, 0.3117], ["O", "4c", 0.1926, 0.369, 0.0314], ["O", "4c", 0.2319, 0.4694, 0.6945]], "relaxed_in": "r²SCAN+U (U = 2.7 eV on Mo)", "starting_structure": "a calculated one from the Open Quantum Materials Database"}, "ground_state": {"method": "r²SCAN+U", "program": "dft", "energy_above_hull_meV_per_atom": 73, "magnetic_order": "antiferromagnetic"}, "notes_on_the_results": {"notes": ["Holes: 13.9 mₑ at 10° from the normal to the bc plane, 22.5 along b and 55 at 10° from c, with a harmonic mean of 22.3. Their density-of-states mass, with all bands and valleys, is 17.2 mₑ. At the edge's own wavevector, the next band of its spin lies 0.07 eV lower. Among the states within 0.1 eV of the edge, that vertical distance falls to zero.", "The magnetic cell is twice as large as the crystal's primitive cell. That folds the bands, so the next band can be the same one, brought from another wavevector.", "The remaining notes are on the crystal's structure and ground state.", "The crystal's relaxation began in space group R-3m with 13 atoms in the primitive cell, and didn't keep that symmetry."], "on_the_method": {"known_error": "We have no test on magnets or on bands as narrow as its electrons' and holes', whose masses depend strongly on the functional and the U, and whose real carriers often hop as small polarons."}}, "run_times": {"this_property": ["r²SCAN+U single point with band energies, 5 runs (26 atoms, 98 k-points, spin-polarised): from 31 s (bands at 5 k-points) to 3.5 min (bands at 320 k-points) on 16 vCPUs (AMD EPYC), summing to 11 min.", "BoltzTraP2, band interpolation and Boltzmann transport (26 atoms, 10 bands, 223 irreducible k-points): 4 s on 4 vCPUs (Intel Xeon).", "Together these used 2.8 vCPU-hours."]}}